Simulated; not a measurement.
{"formula": "CaPt2Zn3", "space_group": "Cmcm", "property": "orbital make-up of the electronic states", "method": {"name": "r²SCAN, with Löwdin's projections of the states", "program": "our DFT code", "known_error": "In our tests on 61 crystals, our DFT code and VASP agreed within 0.05 eV on a centre and 1 point on a share nine times in ten, but another choice of orbitals often changes a share by 10 to 60% of itself, and typically moves a centre by 0.1 eV, or by 0.3 for an early metal's d and 0.7 for a metal's p."}, "notes": ["Our DFT code projects the states on free atoms' orbitals, made orthogonal by Löwdin's method, and our own script averages over energy, so counts and shares are approximate.", "A shell's centre is the mean energy of the middle 80% of its filled states, over all its element's atoms, and its marks are the means around their 10% and 90% points. Its count includes its share of the bonds, so a formally empty shell has one too.", "In our tests against measurement (in arXiv:1505.05245 and arXiv:2007.11150), r²SCAN put the d states of Zn and Cd 1.6 to 3.2 eV too high.", "Energies are from the Fermi level, and states are counted down to −12 eV, or −17 for Zn 3d. A shell may have gaps between its marks, so its centre is a mean and needn't be a level. Weight in a distant band can pull a mark far out, and the centre too.", "Densities of states are of both spins, and are converged to about 5%, except beside narrow peaks and in dips. Those at the Fermi level are averaged over about 0.1 eV, so beside a steep edge they take in its tail.", "The empty d shell of Ca is projected on for the shares, and not for the counts.", "The d shell of Ca is wide enough to take in part of the neighbours' states, so its weight at the Fermi level can be too high.", "These states are calculated without spin–orbit coupling, which would split Pt 5d."], "caution": "Some of these results are doubtful; see the notes after them.", "structure": {"cell": {"a": 9.383, "b": 8.276, "c": 5.567}, "sites": [["Ca", "4c", 0, 0.1487, 0.25], ["Pt", "8e", 0.2718, 0, 0], ["Zn", "4c", 0, 0.5361, 0.25], ["Zn", "8g", 0.1844, 0.765, 0.25]], "relaxed_in": "r²SCAN", "starting_structure": "a calculated one from the Alexandria database"}, "values": {"filled_shells": {"Pt 5d": {"electrons_per_atom": 9.4, "centre_eV": -3.56, "lower_mark_eV": -5.8, "upper_mark_eV": -1.9}, "Zn 3d": {"electrons_per_atom": 10.0, "centre_eV": -7.51, "lower_mark_eV": -8.0, "upper_mark_eV": -6.8}}, "states_at_the_fermi_level_per_eV_per_atom": 0.3, "mean_states_per_eV_per_atom_in_ranges_from_the_fermi_level": {"−1.5 to 0 eV": 0.31, "−0.3 to 0 eV": 0.31, "0 to 0.3 eV": 0.35, "0 to 1.5 eV": 0.37}, "shares_at_the_fermi_level_percent": {"Ca 3d": 19, "Pt 5d": 16, "Zn 3d": 1, "the rest": 64}, "states_at_the_fermi_level_per_eV_per_atom_of_its_element": {"Ca 3d": 0.34, "Pt 5d": 0.15, "Zn 3d": 0.008}}, "ground_state": {"method": "r²SCAN", "program": "our DFT code", "energy_above_hull_meV_per_atom": 57, "magnetic_order": "none"}, "notes_on_the_results": {"notes": ["Within 1.5 eV of the Fermi level the density of states, per eV and atom and averaged over about 0.1 eV, is highest (0.45) at +0.55 eV. Within 1.5 eV of the Fermi level it is lowest (0.24) at −0.90 eV.", "The rest of the states lies in shells that aren't named, such as most elements' outer s, or in no orbital, as between the atoms. At the Fermi level it is so large that the named shells are a poor description. Most metals' empty p shells aren't projected on, so their neighbours' counts and shares take in part of that weight.", "The remaining notes are on the crystal's structure and ground state.", "The crystal lies 57 meV per atom above another structure of this formula, one built by analogy with a form of CaNi₂Zn₃, in space group P6/mmm."]}, "run_times": {"this_property": ["Our DFT code, r²SCAN single point with density of states, 2 runs (12 atoms, 252 k-points, 1,452-point k-mesh for the density of states): 37 to 60 s each on 16 vCPUs (Intel Xeon).", "Of these, the runs added for the analysis of the shells (methods run: r²SCAN) used 9.9 vCPU-minutes.", "Of these, the runs added for the analysis of the Fermi level (methods run: r²SCAN) used 16 vCPU-minutes.", "A calculation may also rest on runs that weren't added for it."]}}